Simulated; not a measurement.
{"formula": "BaMgSb2", "space_group": "I4/mmm", "property": "Bader charges", "method": {"name": "r²SCAN+rVV10, with Bader's analysis of the density", "program": "our DFT code", "known_error": "In our tests on over 100 crystals, our DFT code's and VASP's mean charges of an element differed by 0.01 e in the median, and by about 0.3 e at most, in perchlorates, where our DFT code's match a calculation with all the electrons."}, "notes": ["Sites are numbered by element in the order of the structure's list, and are given only where an element's atoms differ by 0.05 e or more.", "A Bader charge is not an oxidation state: in a salt it's usually smaller, and in an alloy it also counts how the atoms share the space.", "Our own script averages the atoms' charges, and gives any maximum of the density on a bond between two like atoms of a non-metal or metalloid to those atoms.", "Electrons between the atoms, as in an electride, count as an atom's unless the density has a maximum there.", "The values leave out spin–orbit coupling."], "values": {"mean_charges_e": {"Ba": 1.3, "Mg": 1.54, "Sb": -1.42}, "charges_of_unlike_sites_e": {"Sb1": -0.61, "Sb2": -2.23}, "mean_basin_volumes_Å3": {"Ba": 29.0, "Mg": 7.3, "Sb": 45.9}}, "structure": {"cell": {"a": 4.544, "c": 24.833}, "sites": [["Ba", "4e", 0, 0, 0.1109], ["Mg", "4d", 0, 0.5, 0.25], ["Sb", "4c", 0, 0.5, 0], ["Sb", "4e", 0, 0, 0.3205]], "relaxed_in": "r²SCAN+rVV10", "starting_structure": "a calculated one from the Open Quantum Materials Database"}, "ground_state": {"method": "r²SCAN+rVV10", "program": "our DFT code", "energy_above_hull_meV_per_atom": 8, "magnetic_order": "none"}, "run_times": {"this_property": ["Our DFT code, r²SCAN+rVV10 single point with Bader charges (8 atoms, 400 k-points): 25 s on 4 vCPUs (AMD EPYC)."]}}